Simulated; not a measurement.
{"formula": "V4Pd5", "space_group": "I4/mmm", "property": "relaxed structure and formation energy", "method": {"name": "r²SCAN", "program": "dft", "known_error": "On magnetic metals in our tests, it missed measured formation enthalpies by 0.08 eV per atom and volumes by 2% on average. Its competing phases and elements may have used one too. Put on one zero, their energies agreed within 0.13 meV per atom in nine of ten, but about one magnetic run in fifty ended in another state."}, "notes": ["A learned potential took the relaxation's first steps, and DFT finished it. No distortion of lower symmetry was looked for, except any that an order of spins or orbitals brings, so the crystal may be unstable against one.", "The hull is built from a list of measured and predicted phases of these elements, in the same method. Most of those were relaxed by a learned potential and then loosely by DFT, which in a few left the potential's cell as it was.", "In our tests the cohesive energies of 22 transition metals missed by 0.4 eV per atom on average, and a compound carries its elements' errors in proportion.", "The states at the Fermi level are averaged over about 0.1 eV.", "A label such as Pd1 counts that element's sites, in the structure's order.", "The formation energy is relative to bcc V and fcc Pd (ferromagnetic in r²SCAN, unlike the real metal; the moments lower it by about 10 meV per atom).", "Our list of phases has no other structure of this formula, so none was compared.", "r²SCAN can give a metal moments that are too large, or that the real one lacks, and can choose the wrong order.", "r²SCAN's large moments on V made several metals' volumes over 5% too large in our tests."], "caution": "Some of these results are doubtful; see the notes after them.", "structure": {"cell": {"a": 8.263, "c": 3.806}, "sites": [["V", "8i", 0.3355, 0, 0], ["Pd", "2a", 0, 0, 0], ["Pd", "8h", 0.3318, 0.3318, 0]], "relaxed_in": "r²SCAN", "before_relaxation": {"source": "a calculated one from the Alexandria database", "space_group": "I4/mmm", "cell": {"a": 8.312, "c": 3.765}, "sites": [["V", "8i", 0.341, 0, 0], ["Pd", "2a", 0, 0, 0], ["Pd", "8h", 0.3313, 0.3313, 0]]}}, "values": {"formation_energy_eV_per_atom": -0.236, "energy_above_hull_meV_per_atom": 42, "cohesive_energy_eV_per_atom": 4.59, "band_gap_eV": 0.0, "states_at_fermi_level_per_eV_per_atom": 0.64, "unenhanced_sommerfeld_coefficient_mJ_per_K2_per_mol_of_atoms": 1.5, "density_g_per_cm3": 9.4, "volume_Å3_per_atom": 14.44, "magnetic_order": "antiferromagnetic", "kind_of_order_is_decided_in_this_method": true, "net_moment_μB_per_formula_unit": 0.0, "dimensions_of_bonding": 3, "is_polar": false, "nearest_neighbours_Å": {"Pd–Pd": 2.7, "V–V": 2.71}, "neighbours": {"V": "5 V (4 at 2.71 and 1 at 2.72 Å) and 7 Pd (4 at 2.73, 2 at 2.74 and 1 at 2.77 Å) [cuboctahedron]", "Pd1": "8 Pd at 2.74 Å and 4 V at 2.77 Å [cuboctahedron]", "Pd2": "6 Pd (2 at 2.70, 2 at 2.74 and 2 at 2.78 Å) and 6 V (4 at 2.73 and 2 at 2.74 Å) [cuboctahedron]"}, "lowest_mixture_of_other_formulas": [{"formula": "VPd2", "space_group": "Immm", "share_of_atoms": 0.583, "formation_energy_eV_per_atom": -0.314, "structure_is_from": "the Materials Project"}, {"formula": "V3Pd2", "space_group": "I4/mmm", "share_of_atoms": 0.417, "formation_energy_eV_per_atom": -0.228, "structure_is_from": "OQMD"}], "energy_above_that_mixture_meV_per_atom": 42}, "notes_on_the_results": {"notes": ["The relaxed crystal is itself among the listed phases, one from Alexandria.", "A non-collinear magnetic order, of which none was calculated, is likely to be lower.", "In its magnetic order, a distortion shifts atoms by up to 0.02 Å, which is averaged out in the structure that is given."]}, "run_times": {"relaxation_and_ground_state": ["The learned potential PET-OMat, first guess at the structure, which DFT may not use (9 atoms): 8 s on 4 vCPUs (Intel Xeon).", "r²SCAN single point, 13 runs: from 9 s (9 atoms, 360 k-points, light settings) to 37 s (9 atoms, 360 k-points, spin-polarised, light settings) on 4 vCPUs (AMD EPYC), summing to 4.5 min.", "r²SCAN single point, 14 runs (spin-polarised): from 11 s (18 atoms, 180 k-points, light settings) to 53 s (18 atoms, 324 k-points) on 16 vCPUs, summing to 4.8 min.", "r²SCAN relaxation, 4 runs (spin-polarised): from 18 s (9 atoms, 320 k-points, 9 steps) to 67 s (18 atoms, 144 k-points, 7 steps) on 16 vCPUs (AMD EPYC), summing to 2.3 min.", "r²SCAN single point (18 atoms, 180 k-points, spin-polarised, light settings): 82 s on 16 vCPUs (AMD EPYC).", "r²SCAN single point with band energies (18 atoms, 324 k-points, bands at 222 k-points, spin-polarised): 2.1 min on 16 vCPUs (AMD EPYC).", "Together these used 3.2 vCPU-hours."]}}